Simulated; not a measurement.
{"formula": "Y5MgZn4", "space_group": "P4/mmm", "property": "surface energy and work function", "of": {"face": "(1 0 0)", "terminations": ["5 Y, with MgZn4 at 1.79 Å beneath it as cut", "MgZn4, with 5 Y at 1.79 Å beneath it as cut"]}, "method": {"name": "r²SCAN on a slab", "program": "dft", "known_error": "In our r²SCAN tests, work functions were 0.2 eV too low on average and up to 0.7 (37 faces of 16 crystals), and five elements' mean surface energies within 21% of measurement; compounds' are untested."}, "notes": ["The surface stress is rough: in our test on one face of a metal, it went from 0.8 to 1.9 N/m with the mesh and the thickness.", "The cut breaks 24.2 Y–Zn (3.05 to 3.11 Å), 7.6 Y–Y (3.58 Å), 6.1 Y–Mg (3.34 Å) and 1.5 Mg–Mg (3.58 Å) bonds per nm², for the two new faces together.", "The slab's two sides differ, so its energy and stress are their means, and any pair of numbers is in the order of the terminations.", "The slab is bare and stoichiometric. A learned potential (PET-OMat) chose its cut and starting positions, from which r²SCAN relaxed it, with its middle held. A reconstruction may have been missed, and no other thickness was tried."], "structure": {"cell": {"a": 3.579, "c": 18.472}, "sites": [["Y", "1a", 0, 0, 0], ["Y", "2g", 0, 0, 0.1917], ["Y", "2g", 0, 0, 0.3818], ["Mg", "1d", 0.5, 0.5, 0.5], ["Zn", "2h", 0.5, 0.5, 0.0961], ["Zn", "2h", 0.5, 0.5, 0.2897]], "relaxed_in": "r²SCAN", "starting_structure": "a calculated one from the Alexandria database", "slab": {"atoms": 30, "thickness_A": 10.7, "surface_cell": {"a": 3.58, "b": 18.47, "gamma": 90.0}}}, "values": {"mean_surface_energy_J_per_m2": 1.32, "work_function_eV": [3.04, 4.04], "mean_tensile_surface_stress_averaged_over_directions_N_per_m": 1.1, "outer_atoms_move_out_from_slab_middle_A": [{"Y": -0.12}, {"Mg": 0.02, "Zn": -0.05}]}, "ground_state": {"method": "r²SCAN", "program": "dft", "energy_above_hull_meV_per_atom": 0, "magnetic_order": "none"}, "notes_on_the_results": {"notes": ["Another cut of this face gives 1.34 J/m², as the mean of its two sides."]}, "run_times": {"this_property": ["The learned potential PET-OMat, first guess at the structure, which DFT may not use (10 atoms): 9 s on 4 vCPUs (AMD EPYC).", "The learned potential PET-OMat, screening and relaxations of candidate slabs, 3 runs (at most 112 atoms): from 20 s (1 face) to 3.9 min (15 faces) on 16 vCPUs (AMD EPYC), summing to 5.3 min.", "r²SCAN relaxation in a fixed cell, 4 runs (cell with vacuum): from 7 s (10 atoms, 121 k-points, 4 steps) to 2.3 min (30 atoms, 22 k-points, 5 steps) on 16 vCPUs, summing to 5.3 min.", "r²SCAN single point (10 atoms, 256 k-points, cell with vacuum): 50 s on 4 vCPUs (Intel Xeon).", "r²SCAN single point, 6 runs: from 17 s (10 atoms, 1,024 k-points) to 81 s (30 atoms, 48 k-points, cell with vacuum) on 16 vCPUs, summing to 3.8 min.", "Together these used 3.9 vCPU-hours.", "These runs were for 4 cuts of its faces together."]}}